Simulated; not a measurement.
{"formula": "YNbN2", "space_group": "P6_3/mmc", "property": "band gap", "method": {"name": "HSE06, without phonons or spin–orbit coupling, but for the values that name the coupling", "program": "dft"}, "notes": ["The change that spin–orbit coupling makes to the gap is from HSE06 made self-consistent with it."], "values": {"band_gap_eV": 0.34, "gap_type": "indirect", "valence_top_at": "Γ", "conduction_bottom_at": "M", "least_direct_gap_eV": 0.76, "least_direct_gap_at": "Γ", "band_gap_with_spin_orbit_eV": 0.35, "least_direct_gap_with_spin_orbit_eV": 0.7}, "structure": {"cell": {"a": 3.188, "c": 11.062}, "sites": [["Y", "2a", 0, 0, 0], ["Nb", "2c", "1/3", "2/3", 0.25], ["N", "4f", "1/3", "2/3", 0.632]], "relaxed_in": "r²SCAN", "starting_structure": "a calculated one, made by putting other elements into a structure from the Materials Project or the Crystallography Open Database and relaxing it with the learned potential PET-OMat"}, "ground_state": {"method": "r²SCAN", "program": "dft", "energy_above_hull_meV_per_atom": 0, "band_gap_eV": 0.07, "magnetic_order": "none"}, "notes_on_the_results": {"on_the_method": {"known_error": "In our tests on 27 semiconductors to which it gave under 1 eV, HSE06 missed the measured gap by 0.2 eV on average."}}, "run_times": {"this_property": ["HSE06 single point with band energies, 2 runs (8 atoms, 243 k-points, bands at 3 k-points): 17 to 22 s each on 16 vCPUs (AMD EPYC).", "HSE06 single point (8 atoms, 243 k-points): 19 s on 16 vCPUs (AMD EPYC).", "r²SCAN+SOC single point with band energies (8 atoms, 363 k-points, with a search for the band edges over many further k-points): 9 s on 16 vCPUs (AMD EPYC).", "HSE06+SOC single point with band energies, 2 runs (8 atoms, 243 k-points): 2.1 min (bands at 1 k-point) and 2.4 min (bands at 3 k-points) on 16 vCPUs (AMD EPYC).", "Together these used 90 vCPU-minutes."]}}